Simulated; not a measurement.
{"formula": "TlAg(CO3)2", "space_group": "R-3", "property": "electric field gradients and quadrupole couplings", "method": {"name": "r²SCAN", "program": "dft", "known_error": "In our tests on 74 crystals, 83 quadrupole couplings of various elements lay typically 10% from the measured ones, and within 25% four times in five, though small ones can be far off."}, "notes": ["The gradients are for atoms at rest. Vzz is the tensor's principal value of largest size. A coupling is the size of eQVzz/h, for the isotope's tabulated quadrupole moment Q (Stone, IAEA, INDC(NDS)-0833, 2021).", "Spin–orbit coupling is left out, which can move the gradients at and beside Tl. In our tests it moved some heavy elements' by next to nothing, and Bi's in Bi₂Se₃ by over half.", "We haven't compared a gradient at Tl with measurement, so the known error doesn't cover it.", "The remaining notes are on the crystal's structure and ground state.", "r²SCAN puts Cu's and Ag's filled d levels too high, so such a compound's gap is typically 0.8 to 1.5 eV too narrow, and can close."], "caution": "Some of these results are doubtful; see the notes after them.", "values": {"sites": {"Tl": {"Vzz_1e21_V_per_m2": 0.52, "asymmetry": 0.0}, "Ag": {"Vzz_1e21_V_per_m2": -3.89, "asymmetry": 0.0}, "C": {"Vzz_1e21_V_per_m2": 2.77, "asymmetry": 0.0}, "O": {"Vzz_1e21_V_per_m2": -11.8, "asymmetry": 0.99, "isotope": "17O", "quadrupole_coupling_size_MHz": 7.31, "highest_NQR_line_MHz": 1.94}}}, "structure": {"cell": {"a": 4.984, "c": 17.207}, "sites": [["Tl", "3a", 0, 0, 0], ["Ag", "3b", 0, 0, 0.5], ["C", "6c", 0, 0, 0.2593], ["O", "18f", 0.0011, 0.2586, 0.7416]], "relaxed_in": "r²SCAN", "starting_structure": "a calculated one from the Alexandria database"}, "ground_state": {"method": "r²SCAN", "program": "dft", "energy_above_hull_meV_per_atom": 0, "magnetic_order": "none"}, "notes_on_the_results": {"notes": ["By Löwdin's projections, O's p orbital along the axis of Vzz holds 1.79 electrons, and the two across it 1.52 each on average. These counts move charge from anions to cations, so they compare only between sites with like neighbours, and to about 0.03 electron. In our tests such counts followed large changes of a gradient, but not always those of about 10%.", "Where the asymmetry is near 1, Vzz's sign and axis say little."]}, "run_times": {"this_property": ["r²SCAN single point with electric field gradients (10 atoms, 320 k-points): 7 s on 4 vCPUs (AMD EPYC).", "r²SCAN single point (10 atoms, 320 k-points): 13 s on 4 vCPUs (Intel Xeon).", "Together these used 80 vCPU-seconds."]}}